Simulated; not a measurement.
{"material": "amorphous SiO₂/largely crystalline HfO₂ with an oxide layer of 50% Nb and 50% P", "family": "dipole layers between amorphous silica and largely crystalline hafnia", "design": {"dopant": "P", "codopant": "Nb", "share": 50}, "added_cations_1e14_per_cm2": {"Nb": 3.63, "P": 3.63}, "method": "Learned potentials made this structure. NEP89 quenched the two films, and PET-MAD relaxed them, and then, with every mass set to 25 u, melted the middle of the stack at 5000 K, held it at 3200 K for 4.5 ps, cooled it to 1400 K in 9 ps and then to 100 K, and relaxed it. r²SCAN at 500 eV (PAW, Γ point, dipole correction) then relaxed it for up to 12 steps, towards 0.12 eV/Å. Atoms tagged 0 stayed where the potentials put them, and those tagged 2 moved as one body. The undoped stacks' and crystalline oxides' values were calculated beforehand in the DFT code, with the same PAW files. A threshold shift is the vacuum step of a blank, which is the same stack with a layer of HfO₂, less this stack's. In trials with P alone, no chain of bonds joined the silica to the hafnia in 3 of 16 cells. The shift of such a cell is that of two separate faces with the oxide between them, and not of a bonded gate stack.", "check_against_measurements": "This method missed its check: for six elements, differences between mean shifts were 0.32 V off, where 0.25 was allowed and predicting no change gives 0.44. That supports a large change's direction, and not its size. The other quantities are unchecked. No measured shift was compared for Nb. No measured shift was compared for P.", "limits": "There is no silicon channel, gate metal or fixed charge, and the layer was put at the interface by hand. The potentials have no explicit long-range electrostatics. PET-MAD's energies favour large dipoles more than r²SCAN's do, so it probably exaggerates differences between layers. The slab's free faces can set its gap. The melt's height is fixed by an assumed volume for each oxide, which the added thickness mostly repeats.", "note": "This is one small glass. Its step scatters from glass to glass by 0.6 to 1.2 V, depending on the layer, so only the mean of many is a prediction. A state's shares are as the DFT code divides it among the atoms, and another division would give other shares.", "zero_of_the_shifts": "The blank only adds HfO₂ to HfO₂, which should shift nothing, yet its vacuum step lies 0.26 ± 0.05 V from that of the stack with no layer, for an unknown cause. So the zero of these shifts is unsure by about that much, and those from the blank were mostly more negative than the measured ones.", "threshold_shift_of_all_cells_V": {"mean": -0.368, "standard_error": 0.099, "cells": 125, "mean_from_the_stack_with_no_layer": -0.098}, "r2SCAN": {"vacuum_step_hafnia_less_silica_eV": -3.824, "slab_gap_eV": 0.293, "highest_filled_state_shares": {"Si": 0.07, "O": 0.93, "Hf": 0.0, "Nb": 0.0, "P": 0.0}, "lowest_empty_state_shares": {"Si": 0.01, "O": 0.32, "Hf": 0.01, "Nb": 0.66, "P": 0.0}, "threshold_shift_V": 2.557, "largest_force_left_eV_per_angstrom": 0.075, "dopants": {"Nb": {"effective_coordination_number": 4.62, "oxygen_bond_angstrom": 1.919, "share_of_its_oxygens_on_Si": 0.28, "share_of_its_oxygens_on_Hf": 0.44}, "P": {"effective_coordination_number": 3.83, "oxygen_bond_angstrom": 1.537, "share_of_its_oxygens_on_Si": 0.29, "share_of_its_oxygens_on_Hf": 0.21}}, "Si_O_Si_bridges": 43, "oxygens_on_one_Si": 10, "O_O_bonds": 0}, "structure_from_the_learned_potentials": {"cell_angstrom": [10.5, 10.5, 30.0], "elements": "Si O Si O O O O O O Si O O Si O O O Si O O O Si O O O Si O O O O O Si O Si Si Si Si Si Si O O O O O Si Si O O O Si O O Si O Si Si O O Si O Si O O O O Si O O O O O Si O O O O Hf O O O O Hf O O Hf O Hf Hf O O O O O Hf O Hf O Hf O Hf Hf Hf O Hf O Hf O Hf O Hf O O Hf O O Hf O Hf O O O O O O Hf Hf Hf Hf O O O O Hf O O O O O O O O O Hf O O O Nb O O O Nb O O O O O P O O Nb O O P O O O O P O P O Nb O", "tags": "1101011001111011100000001111101011110001110010010010100110011011100100011222211212221212111121121112121222112221121122111211122112222222111122121111111111111111111111111111", "positions_angstrom": [[8.496, 5.48, 13.266], [8.763, 5.982, 14.818], [9.562, 9.841, 6.484], [1.156, 7.306, 11.707], [8.583, 8.67, 5.876], [9.961, 1.152, 10.742], [2.85, 0.539, 9.764], [3.155, 3.699, 8.039], [9.185, 4.072, 5.779], [0.805, 5.736, 11.827], [2.472, 1.888, 19.253], [7.938, 1.203, 12.546], [6.686, 8.852, 9.515], [2.905, 9.26, 7.772], [3.284, 7.788, 14.813], [5.465, 3.396, 9.607], [3.522, 9.641, 9.264], [1.441, 1.63, 7.475], [7.373, 2.01, 5.959], [2.531, 6.176, 7.489], [7.741, 3.559, 6.41], [5.068, 5.57, 7.769], [2.299, 7.861, 5.548], [6.284, 1.317, 8.23], [1.859, 8.729, 11.428], [1.28, 2.485, 9.68], [7.668, 9.993, 10.282], [3.704, 3.38, 11.606], [4.504, 2.44, 17.142], [8.574, 0.166, 7.501], [4.46, 6.92, 14.163], [7.752, 3.458, 8.066], [1.933, 8.603, 14.438], [6.766, 2.625, 9.058], [4.659, 4.299, 10.652], [7.738, 2.396, 13.599], [7.122, 0.737, 6.974], [2.515, 6.272, 5.871], [0.587, 4.054, 7.494], [2.144, 9.214, 12.992], [9.676, 0.826, 16.794], [3.744, 5.407, 9.916], [2.121, 0.061, 5.571], [1.067, 1.28, 5.906], [6.111, 6.687, 11.798], [4.037, 5.784, 5.394], [10.129, 0.573, 5.571], [3.122, 8.528, 10.428], [3.575, 5.255, 8.323], [0.416, 9.106, 6.996], [5.715, 5.142, 11.516], [7.108, 8.424, 6.575], [7.386, 6.519, 12.762], [5.492, 5.781, 6.208], [1.964, 9.177, 6.446], [5.188, 9.46, 9.189], [7.776, 7.266, 17.274], [1.657, 3.068, 8.211], [7.347, 8.009, 8.134], [1.23, 1.026, 10.495], [6.47, 7.617, 10.56], [6.373, 9.893, 6.416], [9.802, 5.691, 12.404], [8.08, 3.911, 13.171], [8.392, 0.889, 10.923], [0.985, 2.749, 5.197], [1.237, 5.369, 5.323], [7.624, 2.172, 10.308], [6.233, 7.219, 5.942], [6.572, 4.59, 5.882], [0.334, 4.105, 5.894], [4.868, 7.312, 12.672], [6.102, 6.516, 19.102], [2.452, 8.143, 22.983], [0.689, 3.21, 24.798], [4.2, 7.03, 23.27], [5.946, 5.623, 22.784], [0.853, 4.247, 20.748], [4.256, 1.479, 21.082], [7.705, 0.403, 24.735], [5.969, 0.034, 20.641], [4.196, 3.214, 24.796], [0.695, 0.401, 24.741], [4.194, 1.779, 23.271], [6.067, 9.081, 19.149], [0.7, 7.027, 23.276], [9.468, 5.343, 20.714], [7.692, 3.213, 24.794], [7.669, 6.728, 21.102], [9.462, 1.521, 19.252], [2.471, 7.177, 19.371], [9.377, 8.894, 15.935], [9.443, 4.362, 24.371], [1.47, 9.988, 18.563], [5.98, 5.25, 20.688], [2.439, 0.366, 22.786], [9.454, 0.106, 20.682], [4.531, 7.376, 17.376], [7.774, 2.765, 19.526], [2.442, 4.362, 24.371], [2.35, 0.311, 20.611], [5.944, 2.894, 22.976], [0.618, 8.033, 19.517], [4.193, 5.654, 24.737], [0.69, 1.776, 23.269], [4.207, 8.462, 24.798], [7.802, 7.981, 19.428], [0.738, 3.019, 17.191], [5.946, 4.364, 24.365], [7.7, 8.462, 24.796], [5.951, 8.146, 22.974], [4.418, 7.862, 19.347], [4.026, 4.249, 20.498], [9.444, 5.622, 22.79], [2.433, 5.539, 20.64], [6.06, 1.376, 19.169], [9.454, 9.615, 24.367], [9.454, 8.144, 22.982], [6.113, 4.648, 16.485], [0.671, 1.542, 21.104], [7.708, 4.183, 21.023], [0.705, 8.459, 24.803], [9.394, 4.013, 19.181], [4.401, 2.604, 19.311], [0.574, 2.796, 19.341], [7.696, 1.778, 23.265], [5.953, 9.612, 24.366], [1.594, 5.215, 13.387], [3.955, 9.554, 20.401], [5.948, 0.37, 22.784], [7.692, 5.655, 24.743], [7.7, 7.03, 23.27], [4.197, 0.403, 24.739], [2.442, 2.89, 22.986], [9.449, 0.369, 22.78], [2.437, 5.618, 22.788], [2.04, 4.687, 18.356], [0.569, 7.875, 17.398], [4.329, 6.72, 21.086], [2.825, 3.048, 13.888], [0.694, 5.651, 24.748], [2.452, 9.612, 24.371], [7.694, 1.468, 21.135], [9.443, 2.897, 22.978], [6.068, 3.862, 19.112], [6.113, 6.531, 16.885], [7.766, 9.446, 20.913], [0.945, 9.881, 10.815], [8.797, 2.056, 14.875], [0.366, 9.76, 17.038], [5.784, 6.984, 15.082], [1.563, 9.748, 15.575], [0.708, 7.492, 14.644], [1.199, 4.846, 10.646], [9.512, 6.763, 19.312], [2.621, 4.532, 14.237], [9.426, 9.292, 18.969], [2.306, 4.512, 15.789], [6.058, 2.768, 16.294], [3.964, 5.301, 14.189], [1.847, 1.68, 12.003], [3.217, 2.172, 12.471], [6.282, 2.585, 14.429], [0.696, 6.732, 21.17], [4.232, 1.208, 12.858], [0.204, 5.439, 16.706], [1.281, 4.429, 17.045], [7.991, 2.768, 17.182], [8.436, 1.521, 16.29], [7.076, 0.828, 16.255], [9.852, 7.115, 15.883], [0.731, 9.485, 20.943]]}, "structure_after_r2SCAN": {"cell_angstrom": [10.5, 10.5, 30.0], "elements": "Si O Si O O O O O O Si O O Si O O O Si O O O Si O O O Si O O O O O Si O Si Si Si Si Si Si O O O O O Si Si O O O Si O O Si O Si Si O O Si O Si O O O O Si O O O O O Si O O O O Hf O O O O Hf O O Hf O Hf Hf O O O O O Hf O Hf O Hf O Hf Hf Hf O Hf O Hf O Hf O Hf O O Hf O O Hf O Hf O O O O O O Hf Hf Hf Hf O O O O Hf O O O O O O O O O Hf O O O Nb O O O Nb O O O O O P O O Nb O O P O O O O P O P O Nb O", "tags": "1101011001111011100000001111101011110001110010010010100110011011100100011222211212221212111121121112121222112221121122111211122112222222111122121111111111111111111111111111", "positions_angstrom": [[8.848, 5.192, 13.046], [9.2, 5.698, 14.593], [9.562, 9.841, 6.484], [1.158, 7.226, 11.72], [8.583, 8.67, 5.876], [10.096, 0.942, 10.399], [2.868, 0.428, 9.75], [3.155, 3.699, 8.039], [9.185, 4.072, 5.779], [1.047, 5.632, 11.5], [3.128, 1.356, 19.085], [8.291, 0.952, 12.396], [6.72, 8.791, 9.483], [2.905, 9.26, 7.772], [3.784, 7.445, 14.903], [5.535, 3.32, 9.605], [3.554, 9.548, 9.238], [1.441, 1.63, 7.475], [7.373, 2.01, 5.959], [2.531, 6.176, 7.489], [7.741, 3.559, 6.41], [5.068, 5.57, 7.769], [2.299, 7.861, 5.548], [6.284, 1.317, 8.23], [1.998, 8.595, 11.466], [1.406, 2.455, 9.701], [7.739, 9.907, 10.181], [3.806, 3.378, 11.557], [5.051, 1.898, 17.029], [8.574, 0.166, 7.501], [4.92, 6.606, 14.144], [7.752, 3.458, 8.066], [2.426, 8.188, 14.421], [6.834, 2.58, 9.058], [4.783, 4.283, 10.608], [8.084, 2.124, 13.438], [7.122, 0.737, 6.974], [2.515, 6.272, 5.871], [0.587, 4.054, 7.494], [2.641, 8.794, 12.989], [10.255, 0.424, 16.473], [3.923, 5.432, 9.907], [2.121, 0.061, 5.571], [1.067, 1.28, 5.906], [6.427, 6.54, 11.72], [4.037, 5.784, 5.394], [10.129, 0.573, 5.571], [3.125, 8.387, 10.331], [3.575, 5.255, 8.323], [0.416, 9.106, 6.996], [5.912, 5.03, 11.485], [7.108, 8.424, 6.575], [7.818, 6.294, 12.515], [5.492, 5.781, 6.208], [1.964, 9.177, 6.446], [5.215, 9.39, 9.213], [8.422, 6.709, 17.127], [1.657, 3.068, 8.211], [7.347, 8.009, 8.134], [1.362, 0.958, 10.461], [6.627, 7.542, 10.524], [6.373, 9.893, 6.416], [10.173, 5.162, 12.205], [8.273, 3.674, 13.094], [8.55, 0.75, 10.72], [0.985, 2.749, 5.197], [1.237, 5.369, 5.323], [7.737, 2.081, 10.274], [6.233, 7.219, 5.942], [6.572, 4.59, 5.882], [0.334, 4.105, 5.894], [5.298, 7.189, 12.72], [6.784, 5.944, 18.944], [3.132, 7.524, 22.802], [1.369, 2.59, 24.617], [4.881, 6.41, 23.089], [6.626, 5.003, 22.603], [1.51, 3.648, 20.605], [4.937, 0.9, 20.913], [8.385, -0.217, 24.554], [6.632, -0.549, 20.452], [4.877, 2.594, 24.616], [1.375, -0.219, 24.56], [4.874, 1.159, 23.091], [6.725, 8.501, 18.981], [1.381, 6.407, 23.096], [10.134, 4.763, 20.536], [8.372, 2.593, 24.613], [8.334, 6.134, 20.94], [10.152, 0.949, 19.036], [3.132, 6.639, 19.229], [9.893, 8.471, 15.921], [10.123, 3.743, 24.19], [2.079, 9.487, 18.49], [6.647, 4.667, 20.503], [3.119, -0.253, 22.606], [10.12, -0.456, 20.498], [5.133, 6.734, 17.271], [8.446, 2.192, 19.331], [3.122, 3.742, 24.191], [2.971, -0.279, 20.392], [6.624, 2.274, 22.796], [1.285, 7.472, 19.333], [4.873, 5.034, 24.557], [1.37, 1.156, 23.088], [4.887, 7.842, 24.617], [8.456, 7.402, 19.27], [1.327, 2.554, 16.965], [6.626, 3.744, 24.185], [8.38, 7.843, 24.615], [6.631, 7.527, 22.794], [5.079, 7.283, 19.201], [4.655, 3.697, 20.274], [10.124, 5.003, 22.61], [3.06, 4.959, 20.448], [6.733, 0.784, 18.982], [10.134, 8.995, 24.186], [10.134, 7.524, 22.802], [6.69, 4.117, 16.378], [1.328, 0.958, 20.92], [8.377, 3.599, 20.842], [1.385, 7.84, 24.623], [10.054, 3.452, 19.011], [5.064, 2.018, 19.163], [1.249, 2.264, 19.12], [8.376, 1.159, 23.084], [6.633, 8.992, 24.186], [2.052, 5.008, 13.141], [4.614, 8.999, 20.218], [6.628, -0.25, 22.603], [8.372, 5.035, 24.562], [8.38, 6.41, 23.09], [4.877, -0.217, 24.559], [3.122, 2.271, 22.805], [10.129, -0.25, 22.599], [3.117, 4.998, 22.607], [2.421, 4.266, 18.218], [1.162, 7.406, 17.248], [5.002, 6.133, 20.923], [3.171, 2.808, 13.832], [1.375, 5.032, 24.567], [3.132, 8.992, 24.191], [8.381, 0.883, 20.946], [10.123, 2.277, 22.797], [6.722, 3.27, 18.973], [6.734, 5.976, 16.712], [8.427, 8.863, 20.751], [1.129, 9.883, 11.171], [9.216, 1.816, 14.682], [0.854, 9.307, 16.975], [6.314, 6.518, 14.981], [2.05, 9.337, 15.548], [1.202, 7.076, 14.605], [1.44, 5.018, 10.172], [10.172, 6.217, 19.167], [2.996, 4.319, 14.058], [10.054, 8.758, 18.81], [2.673, 4.341, 15.641], [6.588, 2.223, 16.156], [4.383, 5.021, 14.082], [1.985, 1.657, 11.974], [3.413, 2.065, 12.312], [6.632, 2.135, 14.302], [1.358, 6.14, 20.996], [4.466, 1.078, 12.486], [0.511, 4.934, 16.608], [1.703, 4.024, 16.867], [8.549, 2.27, 17.06], [9.002, 1.127, 16.05], [7.66, 0.385, 16.02], [10.305, 6.658, 15.774], [1.37, 8.886, 20.807]]}, "run_times": ["melt and quench of 2 cells with the learned potential PET-MAD, 64 runs (172 atoms): 2,159 to 6,848 s each on 4 vCPUs (AMD EPYC, Intel Xeon).", "r²SCAN relaxation, 127 runs (172 atoms): 137 to 785 s each on 16 vCPUs (AMD EPYC, Intel Xeon).", "HSE06 single point, 4 runs (172 atoms): 536 to 922 s each on 16 vCPUs (AMD EPYC, Intel Xeon)."]}